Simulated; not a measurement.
{"formula": "KZn4P3", "space_group": "R-3m", "property": "refractive index and optical absorption", "method": {"name": "r²SCAN by independent particles, moved to HSE06's gap, without excitons, local fields, phonons or spin–orbit coupling", "program": "dft", "known_error": "In our tests on 54 crystals with direct gaps over 1.2 eV, it missed the refractive index measured below the gap by 3% on average, while Abbe numbers were about a quarter too high, and absorption near the edge was often only half the measured."}, "notes": ["The onsets share the error of HSE06's gap. In our tests on 150 semiconductors to which it gave 1 to 4 eV, HSE06 missed the measured gap by 0.3 eV on average, and was up to about 1 eV too narrow in ionic ones."], "caution": "Some of these results are doubtful; see the notes after them.", "values": {"refractive_index_at_long_wavelengths": 3.02, "electronic_permittivity": 9.12, "refractive_index_at_589_nm": 3.57, "refractive_index_at_589_nm_by_polarisation": {"across c": 3.67, "along c": 3.35}, "birefringence_at_long_wavelengths": 0.161, "birefringence_at_589_nm": 0.326, "abbe_number": null, "onset_of_direct_absorption_at_1_per_μm_eV": 2.21, "onset_above_band_gap_eV": 1.01, "onset_of_direct_absorption_at_10_per_μm_eV": 2.38, "direct_absorption_at_589_nm_per_μm": 0.55, "efficiency_of_an_ideal_solar_cell_0.5_μm_thick_by_direct_absorption_percent": 13.3}, "structure": {"cell": {"a": 4.015, "c": 34.23}, "sites": [["K", "3a", 0, 0, 0], ["Zn", "6c", 0, 0, 0.1964], ["Zn", "6c", 0, 0, 0.4134], ["P", "3b", 0, 0, 0.5], ["P", "6c", 0, 0, 0.265]], "relaxed_in": "r²SCAN", "starting_structure": "a measured one from the Crystallography Open Database"}, "ground_state": {"method": "r²SCAN", "program": "dft", "energy_above_hull_meV_per_atom": 0, "magnetic_order": "none"}, "notes_on_the_results": {"notes": ["Every transition is moved up by 0.44 eV, which makes the least direct gap 1.42 eV, as in HSE06. The band gap in HSE06 is 1.20 eV, and without phonons nothing is absorbed between the two.", "The transition across r²SCAN's least direct gap, at Γ, is weak: its Kane energy 2|p|²/m is 0.58 eV, as a mean over polarisations (0.88 across c and 0.00 along c). That is summed over the 2 transitions within about 0.03 eV of the lowest. The first transition at that point whose mean Kane energy is 1 eV or more lies 0.92 eV higher.", "Direct absorption that is under 1 per μm, but can still matter in a thick piece, begins at the least direct gap of 1.42 eV.", "Up to 8 eV, the mean ε₂, smoothed, has peaks of 5.8 at 2.6 eV and 20 at 5.0 eV.", "Light of 589 nm lies above the direct gap, so the index there is the real part of a complex one, which we haven't tested and which can change fast with the wavelength. The mean index rises by 0.3663 from 656 to 486 nm, for an Abbe number of 7.0, which doesn't count, since the crystal absorbs at or near those wavelengths.", "Sunlight (AM1.5G) offers 40.2 mA/cm² above the band gap of 1.20 eV, of which a film 500 nm thick on a mirror, with no reflection at its front, absorbs 16.4 by direct transitions. With only the radiative loss of a perfect absorber with that gap, a film's efficiency would be 13.3%.", "The remaining notes are on the crystal's structure and ground state.", "Learned potentials relaxed some other structures of this formula and put them higher, and DFT didn't calculate them, so one may still be lower.", "At its size, the gap in r²SCAN is typically 20 to 40% too narrow, by our tests, and can be under half the real one."]}, "run_times": {"this_property": ["HSE06 single point with band energies (8 atoms, 98 k-points, bands at 2 k-points): 11 s on 16 vCPUs (AMD EPYC).", "r²SCAN single point with independent-particle optics, 2 runs (8 atoms, 196 k-points): 7 s (1 k-point for the optics, 12 empty bands) and 8.0 min (32 empty bands) on 4 vCPUs (AMD EPYC).", "Together these used 35 vCPU-minutes."]}}